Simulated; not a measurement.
{"formula": "SrFeSbO5", "space_group": "C2/c", "property": "lattice thermal conductivity", "of": {"temperature_K": 300}, "method": {"name": "the phonons' Boltzmann equation by relaxation times, with three-phonon and isotope scattering but none by spins, and wave-like tunnelling between branches, on forces from r²SCAN+U", "program": "The DFT code and phono3py 4.13, with our own scripts for the force constants", "known_error": "In our tests near 300 K, some in PBEsol, crystals that were too anharmonic for this method or had imaginary modes came out at 0.3 to 4 times the measured value."}, "notes": ["The crystal is taken as perfectly ordered, and any mixing of its elements on one kind of site, as in a solid solution, would usually lower the conductivity, and greatly if their masses differ widely.", "The forces are those of the antiferromagnetic state that was calculated, at 0 K. Heat that the spins carry is left out, and so is their scattering of phonons. That scattering would lower the lattice's part, above all where the spins are disordered. In our test at 300 K, MnF₂, MnO and MnTe, and NiO and Fe₂O₃ with a U, came out at 0.7 to 1.4 times their measured conductivities, but Cr₂O₃ at 3.4 times.", "Wavevectors q are in the reciprocal axes of the conventional cell.", "The values leave out spin–orbit coupling.", "The remaining notes are on the crystal's structure and ground state.", "In our tests on oxides, the gap in r²SCAN with a U missed measured ones by 0.5 eV on average, and was about as often too wide as too narrow.", "r²SCAN+U can choose the wrong magnetic order, or give one to a crystal that really has none."], "caution": "Some of these results are doubtful; see the notes after them.", "structure": {"cell": {"a": 6.887, "b": 9.395, "c": 7.4, "beta": 113.45}, "sites": [["Sr", "4e", 0, 0.3328, 0.25], ["Fe", "4e", 0, 0.6869, 0.25], ["Sb", "4a", 0, 0, 0], ["O", "4e", 0, 0.0696, 0.25], ["O", "8f", 0.0979, 0.1963, 0.5974], ["O", "8f", 0.1994, 0.4416, 0.9185]], "relaxed_in": "r²SCAN+U (U = 2.5 eV on Fe)", "starting_structure": "a calculated one from the Alexandria database"}, "values": {"conductivity_W_per_m_K": null}, "ground_state": {"method": "r²SCAN+U", "program": "dft", "energy_above_hull_meV_per_atom": 18, "magnetic_order": "antiferromagnetic"}, "notes_on_the_results": {"notes": ["The conductivity isn't settled, since the fitted force constants give imaginary phonons, among them a long sound wave of 7i cm⁻¹ at q = (0, 1/5, 0) (in the Brillouin zone of C2/c), moving the atoms mostly along c, with 33% of its kinetic energy on Sr, 31% on Sb, 22% on O and 14% on Fe, which may be the fit's error or a real instability.", "With the imaginary modes simply left out, phono3py gives 4.9 W/(m K) at 300 K, as a mean over directions, with principal values from 3.7 to 7.0. That is by relaxation times and tunnelling, and without four-phonon scattering. It may be far off, and counts as no value. In our test in DFT, five real crystals with modes of up to 110i cm⁻¹ came out at 0.3 to 1.9 times their measured conductivities.", "A separate calculation of its harmonic spectrum, by frozen waves, found no imaginary mode at its own wavevectors."]}, "run_times": {"this_property": ["Drawing of randomly displaced supercells: 3 s on 4 vCPUs (Intel Xeon).", "r²SCAN+U single point, 50 runs (spin-polarised): from 14 s (96 atoms, 2 k-points) to 80 s (160 atoms, 4 k-points) on 16 vCPUs (AMD EPYC), summing to 28 min.", "PBEsol+U single point, 2 runs (32 atoms, spin-polarised): 15 s (24 k-points) and 1.7 min (90 k-points) on 4 vCPUs.", "PBEsol+U relaxation (32 atoms, 24 k-points, spin-polarised, 5 steps): 79 s on 4 vCPUs (AMD EPYC 7R13).", "PBEsol+U single point with band energies, 2 runs (32 atoms, 90 k-points, spin-polarised): 1.9 min (bands at 5 k-points) and 2.5 min (bands at 70 k-points) on 4 vCPUs.", "PBEsol+U DFPT permittivity and Born charges with their ground state (32 atoms, 40 k-points, 48-point k-mesh for the field's response in a reduced basis, spin-polarised): 7.5 min on 16 vCPUs (AMD EPYC).", "phono3py, harmonic phonons, after a fit of force constants to given forces (16 atoms, 490 q-points): 2.0 min on 16 vCPUs (AMD EPYC).", "phono3py, phonon Boltzmann transport by relaxation times with three-phonon scattering, after a fit of force constants to given forces (16 atoms, 490 q-points): 5.5 min on 16 vCPUs (AMD EPYC).", "Together these used 12 vCPU-hours."]}}